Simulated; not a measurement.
{"formula": "Ba3LaHf2O9", "space_group": "P-3m1", "property": "plasma frequency and Fermi velocity", "method": {"name": "r²SCAN", "program": "The DFT code and BoltzTraP2 26.3.1", "known_error": "In our tests on 28 metals, its plasma frequencies missed the measured ones by 13% in the median and were mostly too high, most of all in the magnets Fe and FeSn, at 1.7 and 2.6 times the measured."}, "notes": ["BoltzTraP2 interpolated the bands from 101 irreducible k-points. The sums over the Fermi surface are at 300 K, without spin–orbit coupling. The plasma frequency is Drude's, unscreened. All electrons are taken to have one mean free path λ, which isn't calculated. Correlations that make electrons heavier are left out.", "These are the figures of the magnetic order that is given, and can change much with that order.", "The remaining notes are on the crystal's structure and ground state.", "r²SCAN can give a metal moments that are too large, or that the real one lacks, and can choose the wrong order."], "caution": "The crystal's structure or ground state is in some doubt; see the notes after the results.", "values": {"plasma_frequency_eV": 1.16, "rms_fermi_velocity_1e5_m_per_s": 1.14, "resistivity_times_mean_free_path_1e-16_ohm_m2": 47.0, "lowest_plasma_frequency_eV": 1.04, "highest_plasma_frequency_eV": 1.36, "resistivity_times_mean_free_path_along_best_axis_1e-16_ohm_m2": 35.3, "resistivity_times_mean_free_path_along_worst_axis_1e-16_ohm_m2": 56.3, "spin_polarisation_of_current_percent": -100}, "structure": {"cell": {"a": 6.093, "c": 7.581}, "sites": [["Ba", "1a", 0, 0, 0], ["Ba", "2d", "1/3", "2/3", 0.3228], ["La", "1b", 0, 0, 0.5], ["Hf", "2d", "1/3", "2/3", 0.8437], ["O", "3e", 0.5, 0, 0], ["O", "6i", 0.1761, 0.8239, 0.6871]], "relaxed_in": "r²SCAN", "starting_structure": "a calculated one from the Alexandria database"}, "ground_state": {"method": "r²SCAN", "program": "dft", "energy_above_hull_meV_per_atom": 118, "magnetic_order": "ferromagnetic"}, "notes_on_the_results": {"notes": ["The plasma frequency is 1.04 eV in the ab plane and 1.36 along c, with a root mean square of 1.16.", "The resistivity times λ is 56.3 × 10⁻¹⁶ Ω m² in the ab plane and 35.3 along c, with a harmonic mean of 47.0.", "The mean plasma frequency is 0.04 eV for the majority spin and 1.16 eV for the minority spin, which add in squares. In these sums the two spins have 0.00 and 0.64 states per eV and atom. With one relaxation time, the current's spin polarisation is 100%, in favour of the minority spin.", "The remaining notes are on the crystal's structure and ground state.", "The ground state's Fermi level lies about 0.2 eV below a gap of about 4.4 eV, with 1 hole between them for every 15 atoms. The crystal's carriers and moments are those of holes in its anions' p bands. A functional without exact exchange spreads such holes too far, and so can a hybrid on the same symmetric structure. A real crystal would probably trap them, on single anions or in bonds between two, and not be a magnetic metal."]}, "run_times": {"this_property": ["r²SCAN single point with band energies, 3 runs (15 atoms, 448 k-points, spin-polarised): from 32 s (bands at 101 k-points) to 75 s (bands at 320 k-points) on 16 vCPUs (Intel Xeon), summing to 2.6 min.", "BoltzTraP2, band interpolation and Boltzmann transport, 2 runs (15 atoms, 16 bands): 5 s (50 irreducible k-points) and 5 s (101 irreducible k-points) on 4 vCPUs (AMD EPYC).", "Together these used 42 vCPU-minutes."]}}